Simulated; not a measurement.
{"material": "amorphous SiO₂/largely crystalline HfO₂ with an oxide layer of 75% Nb and 25% La", "family": "dipole layers between amorphous silica and largely crystalline hafnia", "design": {"dopant": "Nb", "codopant": "La", "share": 25}, "added_cations_1e14_per_cm2": {"La": 1.81, "Nb": 5.44}, "method": "Learned potentials made this structure. NEP89 quenched the two films, and PET-MAD relaxed them, and then, with every mass set to 25 u, melted the middle of the stack at 5000 K, held it at 3200 K for 4.5 ps, cooled it to 1400 K in 9 ps and then to 100 K, and relaxed it. r²SCAN at 500 eV (PAW, Γ point, dipole correction) then relaxed it for up to 12 steps, towards 0.12 eV/Å. Atoms tagged 0 stayed where the potentials put them, and those tagged 2 moved as one body. The undoped stacks' and crystalline oxides' values were calculated beforehand in the DFT code, with the same PAW files. A threshold shift is the vacuum step of a blank, which is the same stack with a layer of HfO₂, less this stack's.", "check_against_measurements": "This method missed its check: for six elements, differences between mean shifts were 0.32 V off, where 0.25 was allowed and predicting no change gives 0.44. That supports a large change's direction, and not its size. The other quantities are unchecked. No measured shift was compared for Nb.", "limits": "There is no silicon channel, gate metal or fixed charge, and the layer was put at the interface by hand. The potentials have no explicit long-range electrostatics. PET-MAD's energies favour large dipoles more than r²SCAN's do, so it probably exaggerates differences between layers. The slab's free faces can set its gap. The melt's height is fixed by an assumed volume for each oxide, which the added thickness mostly repeats.", "note": "This is one small glass. Its step scatters from glass to glass by 0.6 to 1.2 V, depending on the layer, so only the mean of many is a prediction. A state's shares are as the DFT code divides it among the atoms, and another division would give other shares.", "zero_of_the_shifts": "The blank only adds HfO₂ to HfO₂, which should shift nothing, yet its vacuum step lies 0.26 ± 0.05 V from that of the stack with no layer, for an unknown cause. So the zero of these shifts is unsure by about that much, and those from the blank were mostly more negative than the measured ones. This layer's mean shift is negative from the blank and positive from the stack with no layer, so the calculation doesn't show which way it moves a threshold.", "threshold_shift_of_all_cells_V": {"mean": -0.256, "standard_error": 0.071, "cells": 127, "mean_from_the_stack_with_no_layer": 0.009}, "r2SCAN": {"vacuum_step_hafnia_less_silica_eV": -0.712, "slab_gap_eV": 3.355, "highest_filled_state_shares": {"O": 0.95, "Si": 0.0, "Hf": 0.05, "La": 0.0, "Nb": 0.0}, "lowest_empty_state_shares": {"O": 0.32, "Si": 0.0, "Hf": 0.05, "La": 0.0, "Nb": 0.62}, "threshold_shift_V": -0.833, "largest_force_left_eV_per_angstrom": 0.075, "dopants": {"La": {"effective_coordination_number": 6.92, "oxygen_bond_angstrom": 2.5, "share_of_its_oxygens_on_Si": 0.08, "share_of_its_oxygens_on_Hf": 0.69}, "Nb": {"effective_coordination_number": 4.85, "oxygen_bond_angstrom": 1.939, "share_of_its_oxygens_on_Si": 0.15, "share_of_its_oxygens_on_Hf": 0.62}}, "Si_O_Si_bridges": 44, "oxygens_on_one_Si": 8, "O_O_bonds": 0}, "structure_from_the_learned_potentials": {"cell_angstrom": [10.5, 10.5, 30.0], "elements": "O Si Si Si O O O Si O O O O O O O Si O O Si Si O O Si O O Si O O Si O Si O Si O Si O O O Si O O O O O Si Si O O O Si O O O O Si O O Si O O O O O Si O Si O Si Si Si O O O O O Hf O Hf O O Hf Hf Hf Hf Hf O O O Hf O O O O Hf O Hf O O O O O O O O O O O O O Hf O Hf Hf O Hf Hf O O O O Hf Hf O O O Hf O O Hf O Hf Hf Hf O O O Hf O O O O Hf O O La O O O O O Nb O Nb Nb La O O O O O Nb O O O O O Nb O O Nb", "tags": "11101010011010101100010010001110100001111110111101101010100001010011101011112111111121212122222122121222122212212221111121112221112222112212212111111111111111111111111111", "positions_angstrom": [[1.267, 0.026, 12.329], [5.729, 9.777, 10.071], [0.071, 9.654, 11.773], [6.634, 8.382, 7.54], [6.739, 0.233, 10.897], [3.826, 2.789, 8.855], [9.157, 10.402, 11.888], [9.465, 2.589, 8.308], [0.504, 2.255, 7.844], [7.368, 8.574, 12.365], [0.279, 8.965, 10.316], [0.215, 10.23, 7.802], [5.142, 8.62, 11.068], [9.564, 5.928, 6.121], [4.491, 0.172, 9.543], [0.152, 10.073, 6.166], [1.067, 5.88, 12.606], [7.909, 4.227, 11.006], [8.408, 1.641, 5.871], [4.251, 2.934, 7.316], [5.741, 6.997, 7.542], [3.491, 2.698, 15.674], [5.97, 5.375, 7.463], [7.142, 5.053, 6.399], [6.53, 6.429, 11.001], [5.689, 0.572, 6.133], [8.088, 7.968, 6.997], [10.138, 7.206, 8.431], [9.271, 3.379, 11.143], [5.676, 2.514, 17.46], [6.508, 4.885, 10.541], [8.391, 1.663, 7.506], [3.807, 3.593, 11.654], [6.766, 9.087, 8.982], [2.854, 0.858, 6.179], [1.548, 0.157, 5.507], [4.211, 0.313, 5.463], [1.832, 1.111, 9.889], [0.047, 7.391, 9.961], [8.388, 5.418, 17.68], [5.291, 4.167, 11.348], [4.997, 2.093, 13.533], [2.783, 4.558, 10.875], [4.683, 4.481, 7.016], [7.59, 10.166, 12.143], [6.085, 7.629, 11.979], [5.53, 7.98, 16.187], [9.276, 2.306, 9.902], [3.076, 2.492, 6.254], [3.491, 2.318, 14.09], [1.363, 6.466, 10.083], [6.43, 4.784, 8.899], [9.577, 6.869, 11.209], [9.149, 4.119, 7.912], [10.25, 6.827, 12.726], [2.651, 0.53, 7.789], [5.462, 7.081, 13.362], [9.586, 7.378, 6.898], [9.504, 0.503, 5.473], [8.792, 3.213, 5.472], [6.974, 1.133, 5.282], [3.769, 2.034, 11.238], [6.045, 9.573, 6.628], [3.475, 1.441, 9.772], [5.433, 1.809, 7.17], [8.686, 4.574, 6.418], [9.256, 2.808, 12.692], [6.138, 1.37, 14.375], [1.363, 5.232, 11.137], [1.196, 0.878, 8.423], [5.462, 0.409, 15.47], [10.424, 8.464, 6.0], [8.674, 2.57, 21.064], [3.013, 0.418, 19.951], [1.467, 2.783, 21.021], [4.081, 3.936, 17.136], [10.352, 1.307, 22.902], [4.982, 1.261, 19.312], [5.951, 5.317, 19.894], [6.929, 0.438, 18.984], [3.56, 0.409, 16.412], [10.283, 3.913, 20.625], [10.292, 9.138, 20.602], [8.723, 6.644, 19.339], [6.852, 5.086, 24.291], [8.525, 5.136, 20.694], [5.103, 9.038, 24.655], [5.201, 10.356, 20.778], [5.103, 7.67, 23.185], [0.34, 5.564, 19.629], [3.347, 3.836, 22.705], [6.851, 6.554, 22.896], [10.355, 3.836, 22.708], [10.351, 5.085, 24.294], [3.35, 1.307, 22.9], [6.869, 9.282, 20.557], [5.099, 3.789, 24.656], [1.604, 9.035, 24.657], [7.015, 2.562, 15.051], [10.351, 6.555, 22.9], [7.161, 8.036, 18.882], [1.604, 3.788, 24.668], [1.601, 0.978, 24.717], [8.601, 0.981, 24.716], [0.287, 0.359, 19.777], [8.598, 6.233, 24.714], [6.859, 3.834, 22.708], [5.103, 0.979, 24.709], [5.454, 2.628, 20.87], [5.102, 2.42, 23.184], [6.859, 9.083, 22.702], [1.685, 1.753, 19.296], [1.601, 7.67, 23.182], [1.6, 6.232, 24.715], [8.602, 7.672, 23.183], [1.902, 9.51, 13.958], [3.729, 5.916, 15.635], [2.973, 7.957, 18.876], [8.624, 2.203, 17.084], [1.593, 8.24, 21.084], [10.352, 10.332, 24.288], [3.452, 9.058, 20.593], [3.438, 2.533, 18.509], [3.018, 5.318, 18.182], [3.353, 6.556, 22.9], [6.854, 10.335, 24.287], [10.354, 9.084, 22.701], [4.639, 10.275, 17.907], [8.818, 1.336, 19.284], [8.604, 7.839, 21.051], [1.601, 2.423, 23.191], [8.604, 2.424, 23.189], [3.351, 10.331, 24.287], [8.607, 3.79, 24.666], [5.814, 4.946, 17.034], [9.421, 6.347, 13.999], [3.35, 5.084, 24.292], [6.855, 1.306, 22.897], [8.582, 10.348, 20.731], [5.103, 6.232, 24.718], [8.605, 9.038, 24.658], [1.493, 6.632, 18.427], [3.351, 9.083, 22.7], [10.259, 7.918, 18.948], [7.071, 9.67, 16.86], [9.334, 10.394, 17.692], [5.108, 7.876, 20.91], [8.568, 4.318, 15.469], [0.523, 9.668, 15.426], [2.958, 7.956, 13.5], [7.312, 3.559, 17.069], [3.18, 9.129, 15.683], [4.258, 7.436, 14.852], [9.064, 2.587, 14.589], [5.05, 6.9, 18.32], [7.051, 0.488, 13.405], [1.659, 0.89, 17.241], [7.507, 3.186, 19.015], [0.492, 6.36, 16.671], [8.47, 7.753, 16.232], [9.276, 6.198, 15.958], [3.081, 3.559, 13.147], [8.934, 0.733, 14.988], [0.219, 2.421, 15.374], [2.815, 0.847, 14.28], [10.374, 2.762, 18.963], [10.406, 0.612, 16.353], [0.146, 4.186, 10.893], [0.171, 8.416, 12.931], [6.844, 3.972, 20.638]]}, "structure_after_r2SCAN": {"cell_angstrom": [10.5, 10.5, 30.0], "elements": "O Si Si Si O O O Si O O O O O O O Si O O Si Si O O Si O O Si O O Si O Si O Si O Si O O O Si O O O O O Si Si O O O Si O O O O Si O O Si O O O O O Si O Si O Si Si Si O O O O O Hf O Hf O O Hf Hf Hf Hf Hf O O O Hf O O O O Hf O Hf O O O O O O O O O O O O O Hf O Hf Hf O Hf Hf O O O O Hf Hf O O O Hf O O Hf O Hf Hf Hf O O O Hf O O O O Hf O O La O O O O O Nb O Nb Nb La O O O O O Nb O O O O O Nb O O Nb", "tags": "11101010011010101100010010001110100001111110111101101010100001010011101011112111111121212122222122121222122212212221111121112221112222112212212111111111111111111111111111", "positions_angstrom": [[1.793, 0.026, 12.248], [5.892, 9.892, 10.115], [0.561, 9.7, 11.677], [6.634, 8.382, 7.54], [7.051, 0.323, 10.785], [3.826, 2.789, 8.855], [9.631, 10.454, 11.673], [9.465, 2.589, 8.308], [0.504, 2.255, 7.844], [7.795, 8.688, 12.165], [0.727, 8.968, 10.22], [0.215, 10.23, 7.802], [5.404, 8.79, 11.22], [9.564, 5.928, 6.121], [4.594, 0.229, 9.614], [0.152, 10.073, 6.166], [1.349, 5.896, 12.468], [8.114, 4.358, 10.953], [8.408, 1.641, 5.871], [4.251, 2.934, 7.316], [5.741, 6.997, 7.542], [4.199, 2.735, 15.659], [5.97, 5.375, 7.463], [7.142, 5.053, 6.399], [6.709, 6.537, 10.913], [5.689, 0.572, 6.133], [8.088, 7.968, 6.997], [10.138, 7.206, 8.431], [9.464, 3.481, 11.085], [6.43, 2.672, 17.43], [6.682, 4.97, 10.513], [8.391, 1.663, 7.506], [4.037, 3.647, 11.652], [6.766, 9.087, 8.982], [2.854, 0.858, 6.179], [1.548, 0.157, 5.507], [4.211, 0.313, 5.463], [1.872, 1.15, 9.882], [0.291, 7.432, 9.876], [9.131, 5.607, 17.673], [5.51, 4.229, 11.351], [5.545, 2.188, 13.436], [2.992, 4.559, 10.851], [4.683, 4.481, 7.016], [8.048, 10.28, 11.951], [6.464, 7.761, 11.939], [6.12, 8.082, 16.186], [9.335, 2.342, 9.908], [3.076, 2.492, 6.254], [4.061, 2.381, 14.075], [1.578, 6.454, 9.901], [6.43, 4.784, 8.899], [9.879, 6.985, 11.185], [9.149, 4.119, 7.912], [10.613, 6.933, 12.67], [2.651, 0.53, 7.789], [6.03, 7.23, 13.394], [9.586, 7.378, 6.898], [9.504, 0.503, 5.473], [8.792, 3.213, 5.472], [6.974, 1.133, 5.282], [3.9, 2.085, 11.253], [6.045, 9.573, 6.628], [3.524, 1.47, 9.814], [5.433, 1.809, 7.17], [8.686, 4.574, 6.418], [9.606, 2.961, 12.633], [6.739, 1.496, 14.25], [1.572, 5.251, 10.992], [1.196, 0.878, 8.423], [6.107, 0.502, 15.353], [10.424, 8.464, 6.0], [9.497, 2.786, 21.032], [3.806, 0.62, 19.889], [2.285, 2.969, 20.962], [4.798, 4.125, 17.024], [11.196, 1.532, 22.87], [5.746, 1.475, 19.254], [6.824, 5.521, 19.918], [7.708, 0.632, 18.937], [4.235, 0.477, 16.359], [11.118, 4.108, 20.577], [11.116, 9.336, 20.573], [9.528, 6.852, 19.318], [7.696, 5.311, 24.259], [9.368, 5.334, 20.651], [5.948, 9.263, 24.623], [5.996, 10.571, 20.73], [5.948, 7.895, 23.153], [1.16, 5.747, 19.555], [4.192, 4.06, 22.673], [7.696, 6.778, 22.864], [11.2, 4.06, 22.676], [11.196, 5.309, 24.262], [4.194, 1.531, 22.868], [7.667, 9.5, 20.519], [5.944, 4.013, 24.623], [2.449, 9.259, 24.625], [7.614, 2.677, 14.956], [11.195, 6.779, 22.868], [7.95, 8.237, 18.859], [2.448, 4.013, 24.635], [2.446, 1.202, 24.685], [9.446, 1.206, 24.684], [1.074, 0.552, 19.733], [9.443, 6.457, 24.682], [7.703, 4.058, 22.676], [5.947, 1.204, 24.677], [6.29, 2.824, 20.818], [5.947, 2.645, 23.152], [7.704, 9.308, 22.67], [2.461, 1.941, 19.229], [2.446, 7.894, 23.15], [2.445, 6.456, 24.682], [9.447, 7.896, 23.151], [2.469, 9.567, 13.896], [4.388, 5.885, 15.573], [3.758, 8.128, 18.854], [9.364, 2.388, 16.952], [2.416, 8.465, 21.064], [11.196, 10.556, 24.256], [4.259, 9.27, 20.556], [4.192, 2.758, 18.464], [3.781, 5.506, 18.114], [4.198, 6.78, 22.868], [7.699, 10.56, 24.255], [11.198, 9.309, 22.669], [5.4, 10.464, 17.846], [9.606, 1.505, 19.262], [9.436, 8.048, 21.016], [2.446, 2.647, 23.159], [9.448, 2.649, 23.157], [4.196, 10.556, 24.254], [9.452, 4.014, 24.634], [6.543, 5.111, 17.008], [9.847, 6.518, 13.994], [4.195, 5.308, 24.26], [7.7, 1.53, 22.865], [9.387, 10.553, 20.702], [5.948, 6.456, 24.685], [9.45, 9.263, 24.626], [2.265, 6.829, 18.336], [4.196, 9.308, 22.668], [11.074, 8.115, 18.925], [7.751, 9.849, 16.809], [10.075, 10.607, 17.661], [5.926, 8.093, 20.865], [9.189, 4.474, 15.447], [1.129, 9.803, 15.364], [3.452, 7.926, 13.559], [8.031, 3.724, 17.06], [3.784, 9.2, 15.653], [4.83, 7.492, 14.884], [9.64, 2.727, 14.552], [5.833, 7.043, 18.382], [7.649, 0.634, 13.249], [2.36, 1.04, 17.169], [8.321, 3.357, 18.971], [1.181, 6.538, 16.607], [9.165, 7.933, 16.269], [9.934, 6.363, 15.959], [3.506, 3.617, 13.206], [9.544, 0.862, 14.945], [0.856, 2.572, 15.238], [3.406, 0.898, 14.238], [11.147, 2.954, 18.909], [11.085, 0.799, 16.269], [0.333, 4.25, 10.699], [0.638, 8.487, 12.85], [7.699, 4.146, 20.626]]}, "run_times": ["melt and quench of 2 cells with the learned potential PET-MAD, 64 runs (170 atoms): 2,543 to 5,488 s each on 4 vCPUs (AMD EPYC, Intel Xeon).", "r²SCAN relaxation, 128 runs (170 atoms): 110 to 845 s each on 16 vCPUs (AMD EPYC, Intel Xeon).", "HSE06 single point, 4 runs (170 atoms): 463 to 545 s each on 16 vCPUs (AMD EPYC)."]}